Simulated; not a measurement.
{"formula": "K2SrHfH8", "space_group": "I-4", "property": "band gap", "method": {"name": "HSE06, without phonons or spin–orbit coupling, but for the values that name the coupling", "program": "dft", "known_error": "In our tests on 150 semiconductors to which it gave 1 to 4 eV, HSE06 missed the measured gap by 0.3 eV on average, and was up to about 1 eV too narrow in ionic ones."}, "notes": ["The change that spin–orbit coupling makes to the gap is from HSE06 made self-consistent with it.", "Coordinates of k are in the reciprocal axes of the conventional cell."], "values": {"band_gap_eV": 3.27, "gap_type": "indirect, but nearly direct", "valence_top_at": "zone-boundary point k = (0.5, 0.5, 0)", "conduction_bottom_at": "zone-boundary point k = (0, 0, 1)", "least_direct_gap_eV": 3.28, "least_direct_gap_at": "zone-boundary point k = (0, 0, 1)", "band_gap_with_spin_orbit_eV": 3.26, "gap_type_with_spin_orbit": "direct, or nearly so", "least_direct_gap_with_spin_orbit_eV": 3.26}, "structure": {"cell": {"a": 6.203, "c": 8.895}, "sites": [["K", "2a", 0, 0, 0], ["K", "2c", 0, 0.5, 0.25], ["Sr", "2b", 0, 0, 0.5], ["Hf", "2d", 0, 0.5, 0.75], ["H", "8g", 0.1233, 0.3707, 0.5688], ["H", "8g", 0.1664, 0.7642, 0.6945]], "relaxed_in": "r²SCAN", "starting_structure": "a calculated one, made by putting other elements into a structure from the Materials Project or the Crystallography Open Database and relaxing it with the learned potential PET-OMat"}, "ground_state": {"method": "r²SCAN", "program": "dft", "energy_above_hull_meV_per_atom": 58, "band_gap_eV": 2.59, "band_gap_with_spin_orbit_eV": 2.59, "magnetic_order": "none"}, "run_times": {"this_property": ["HSE06 single point with band energies, 2 runs (12 atoms): 9 s (3×3×3 k-mesh, bands at 2 k-points) and 21 s (4×4×4 k-mesh, bands at 1 k-point) on 16 vCPUs (Intel Xeon).", "HSE06+SOC single point with band energies (12 atoms, 3×3×3 k-mesh, bands at 2 k-points): 56 s on 16 vCPUs (Intel Xeon).", "Together these used 23 vCPU-minutes."]}}